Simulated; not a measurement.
{"formula": "Co8Al", "space_group": "I4/mmm", "property": "plasma frequency and Fermi velocity", "method": {"name": "r²SCAN", "program": "The DFT code and BoltzTraP2 26.3.1", "known_error": "In our tests on 28 metals, its plasma frequencies missed the measured ones by 13% in the median and were mostly too high, most of all in the magnets Fe and FeSn, at 1.7 and 2.6 times the measured."}, "notes": ["BoltzTraP2 interpolated the bands from 1292 irreducible k-points. The sums over the Fermi surface are at 300 K, without spin–orbit coupling. The plasma frequency is Drude's, unscreened. All electrons are taken to have one mean free path λ, which isn't calculated. Correlations that make electrons heavier are left out.", "These are the figures of the magnetic order that is given, and can change much with that order.", "The remaining notes are on the crystal's structure and ground state.", "r²SCAN puts the magnetic metals Cr, Fe and Co too low in energy beside many of their compounds, so one that has been made can seem unstable, most of all where that element is among its competing phases.", "r²SCAN can give a metal moments that are too large, or that the real one lacks, and can choose the wrong order."], "values": {"plasma_frequency_eV": 5.34, "rms_fermi_velocity_1e5_m_per_s": 4.65, "resistivity_times_mean_free_path_1e-16_ohm_m2": 10.5, "lowest_plasma_frequency_eV": 5.03, "highest_plasma_frequency_eV": 5.92, "resistivity_times_mean_free_path_along_best_axis_1e-16_ohm_m2": 7.11, "resistivity_times_mean_free_path_along_worst_axis_1e-16_ohm_m2": 13.7, "spin_polarisation_of_current_percent": 64}, "structure": {"cell": {"a": 7.509, "c": 3.536}, "sites": [["Co", "8h", 0.3285, 0.3285, 0], ["Co", "8i", 0.3389, 0, 0], ["Al", "2a", 0, 0, 0]], "relaxed_in": "r²SCAN", "starting_structure": "a calculated one from the Alexandria database"}, "ground_state": {"method": "r²SCAN", "program": "dft", "energy_above_hull_meV_per_atom": 50, "magnetic_order": "ferromagnetic"}, "notes_on_the_results": {"notes": ["The plasma frequency is 5.03 eV in the ab plane and 5.92 along c, with a root mean square of 5.34.", "The resistivity times λ is 13.7 × 10⁻¹⁶ Ω m² in the ab plane and 7.11 along c, with a harmonic mean of 10.5.", "The mean plasma frequency is 4.84 eV for the majority spin and 2.26 eV for the minority spin, which add in squares. In these sums the two spins have 0.14 and 0.42 states per eV and atom, with root-mean-square velocities of 8.49 and 2.27 × 10⁵ m/s. With one relaxation time, the current's spin polarisation is 64%, in favour of the majority spin."]}, "run_times": {"this_property": ["r²SCAN single point with band energies, 10 runs (9 atoms, 1,029 k-points, spin-polarised): from 13 s (bands at 228 k-points) to 24 s (bands at 320 k-points) on 16 vCPUs (AMD EPYC), summing to 3.4 min.", "BoltzTraP2, band interpolation and Boltzmann transport, 4 runs (9 atoms, 16 bands): from 28 s (78 irreducible k-points) to 38 s (1,292 irreducible k-points) on 4 vCPUs (AMD EPYC), summing to 2.1 min.", "Together these used 62 vCPU-minutes."]}}